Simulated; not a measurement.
{"formula": "La4RhGa", "space_group": "C2/c", "property": "Bader charges", "method": {"name": "r²SCAN, with Bader's analysis of the density", "program": "our DFT code", "known_error": "In our tests on over 100 crystals, our DFT code's and VASP's mean charges of an element differed by 0.01 e in the median, and by about 0.3 e at most, in perchlorates, where our DFT code's match a calculation with all the electrons."}, "notes": ["Sites are numbered by element in the order of the structure's list, and are given only where an element's atoms differ by 0.05 e or more.", "A Bader charge is not an oxidation state: in a salt it's usually smaller, and in an alloy it also counts how the atoms share the space.", "Our own script averages the atoms' charges, and gives any maximum of the density on a bond between two like atoms of a non-metal or metalloid to those atoms.", "Electrons between the atoms, as in an electride, count as an atom's unless the density has a maximum there."], "caution": "The crystal's structure or ground state is in some doubt; see the notes after the results.", "values": {"mean_charges_e": {"La": 0.82, "Rh": -1.56, "Ga": -1.72}, "charges_of_unlike_sites_e": {"La1": 0.74, "La2": 0.9}, "mean_basin_volumes_Å3": {"La": 29.4, "Rh": 26.0, "Ga": 34.1}}, "structure": {"cell": {"a": 9.029, "b": 14.28, "c": 6.314, "beta": 119.27}, "sites": [["La", "8f", 0.1211, 0.1892, 0.0823], ["La", "8f", 0.2178, 0.4327, 0.3252], ["Rh", "4e", 0, 0.0059, 0.25], ["Ga", "4e", 0, 0.6225, 0.25]], "relaxed_in": "r²SCAN", "starting_structure": "a calculated one from the Alexandria database"}, "ground_state": {"method": "r²SCAN", "program": "our DFT code", "energy_above_hull_meV_per_atom": 47, "magnetic_order": "ferromagnetic", "kind_of_order_is_decided_in_this_method": false}, "notes_on_the_results": {"notes": ["The remaining notes are on the crystal's structure and ground state.", "The magnetic order is undecided, since the lowest states are too close to rank with confidence. DFT often gives a metal weak moments that the real one lacks, so this one's may not be real."]}, "run_times": {"this_property": ["Our DFT code, r²SCAN single point with Bader charges, 2 runs (12 atoms, 288 k-points, spin-polarised): 2.1 to 2.4 min each on 16 vCPUs (AMD EPYC)."]}}